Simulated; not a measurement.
{"property": "adsorption energy", "adsorbate": "HBr", "adsorbate_name": "hydrogen bromide", "adsorbate_formula": "HBr", "surface": "bare ZrN(100)", "series": ["Adsorption of the hydrogen halides on bare ZrN(100), changing the halogen", "Adsorption of HBr on the bare (100) faces of cubic nitrides and carbides, changing the compound"], "definition": "The energy of the slab with one adsorbate, less those of the relaxed clean slab and the free adsorbate, so that a negative one means binding. It has no zero-point, thermal or spin–orbit term.", "method": "Plane-wave PAW DFT, with a dipole correction and Gaussian smearing of 0.2 eV, extrapolated to none. r²SCAN+rVV10 relaxed the slabs at a cutoff of 570 eV with a shifted 2×2 mesh, and their energies are single points with a Γ-centred 3×3 mesh. rev-vdW-DF2, vdW-DF2 and RPBE each relaxed the lowest structure and its references again, with no search of its own (so a looser form may be lower in it) and with the slab scaled to its own lattice, at 510 eV (570 for vdW-DF2). The free adsorbate is in a box, at Γ with 0.01 eV of smearing. The DFT code's cutoffs are the middle of a smooth edge, and its single points have its search for lower electronic states. The slab's runs have no spin.", "slab": "The slab was cut from the bulk crystal, with 4 atomic layers. The lowest 2 are held at the bulk's places. Its cell has 52 Zr and 52 N, and one adsorbate on one side, which is 0.73 per nm².", "search": "The learned potential PET-MAD with D3 and another learned potential proposed poses from 208 starts and 24 further moves. DFT took a few steps in 14 trials, and went on to relax 8. The search was for the whole molecule, and didn't look for its reactions, whose products may lie much lower. Starts were put in contact, so a barrier may lie between the gas and a structure here.", "known_errors": "Against 5 measured energies of small molecules on RuO₂, IrO₂ and TiN, r²SCAN+rVV10 failed our check. It missed them by 0.47 eV on average (41% of their mean), mostly binding too strongly. The other methods' errors in the energies were 31% in rev-vdW-DF2, 17% in vdW-DF2 and 36% in RPBE. None of those adsorbates split or took the slab's atoms. Against the RPA on its own structures, on Cu, Ru, Mo and TiN, r²SCAN+rVV10 bound molecules more strongly by 0.42 eV on average (44%, in 38 cases), and atoms and radicals by 0.45 eV (12%, in 17). rev-vdW-DF2 did so by 21% and 13%. In 70 random cases, two searches that were at least as thorough as this one differed by over 0.05 eV in five (by up to 1.2 eV, or about 50%), and in a sixth only one of them found a minimum with the molecule whole. So a lower structure is missed in a few per cent or more. In 25 cases, 1.3 to 2 times the area moved the energy by 0.02 eV on average (1%), and 0.19 at most. On ten metallic faces two more held layers moved CO's and O's energies by 0.06 eV on average (2%), and by 0.13 at most.", "doubts": ["Some of these results are doubtful; see the notes after them."], "outcome": "No start ended both whole and bound when DFT relaxed it, even one that began with no bond to the surface, so there is no value for the whole adsorbate. The rest is for the lowest product of those starts or of the same at other sites, which needn't be the lowest that there is.", "energy_of_that_product_eV": {"r²SCAN+rVV10": -2.98, "rev-vdW-DF2": -2.47, "vdW-DF2": -2.91, "RPBE": -2.11}, "agreement": "The 4 functionals agree on the sign. They span 0.87 eV, or 29% of r²SCAN+rVV10's value.", "in_r²SCAN+rVV10": {"geometry": {"about": "A bond here is a distance within 0.4 Å of the sum of two covalent radii, or 0.3 Å with H.", "binding": "It is split into Br (bonded to the surface's Zr) and H (bonded to the surface's Zr). Within the adsorbate 1 Br–H bond opened.", "bonds_to_the_surface": {"adsorbate Br to surface Zr (which had 5 N among its neighbours)": {"ang": [2.65], "bond_index_ICOBI": [0.68]}, "adsorbate H to surface Zr (which had 5 N among its neighbours)": {"ang": [1.93], "bond_index_ICOBI": [0.7]}}, "height_of_its_lowest_Br_over_the_outermost_N_and_Zr_ang": 2.77, "largest_move_in_the_slab_but_for_H_ang": {"Zr": 0.24}, "shortest_distance_to_its_periodic_images_ang": 7.12}, "rVV10's_term_within_the_whole_eV": -0.12, "bader_charges_e": {"net_on_the_adsorbate's_atoms": -1.35, "at_its_closest_bonds_before_and_after": {"adsorbate Br": [-0.13, -0.73], "adsorbate H": [0.13, -0.62], "surface Zr (which had 5 N among its neighbours)": [1.99, 2.17]}}, "dipole_of_the_free_adsorbate_debye": 0.83, "work_function_clean_and_covered_eV": [2.3, 3.55], "d_band_centre_of_the_clean_site_from_the_fermi_level_eV": {"Zr": 1.4}, "other_relaxed_structures": [{"binding": "It is split into Br (bonded to the surface's Zr) and H (bonded to the surface's Zr). Within the adsorbate 1 Br–H bond opened.", "energy_from_the_same_zero_eV": -2.92}], "structure": {"about": "In Å, from the slab's nearest atom, with z along the outward normal.", "cell_ang": [[11.67, 0.0, 0.0], [0.0, 11.67, 0.0], [0.0, 0.0, 24.0]], "adsorbate": ["Br -4.59 -0.93 2.60", "H 0.05 0.01 1.93"], "nearest_atoms_of_the_slab": ["Zr 0.00 0.00 0.00", "Zr -4.50 -0.90 -0.04", "N 2.25 0.45 -0.14", "N -0.46 2.25 -0.14", "N 0.44 -2.25 -0.13", "N -2.25 -0.45 -0.17", "N -6.75 -1.35 -0.16", "N -4.04 -3.15 -0.16", "N -4.94 1.35 -0.15", "Zr 2.68 -1.80 -0.23", "Zr 1.79 2.69 -0.23"]}}, "as_the_other_functionals_relaxed_it": {"rev-vdW-DF2": {"lattice_longer_by_percent": 0.0, "bond_from_its_Br_to_Zr_ang": 2.65}, "vdW-DF2": {"lattice_longer_by_percent": 2.4, "bond_from_its_Br_to_Zr_ang": 2.7}, "RPBE": {"lattice_longer_by_percent": 0.9, "bond_from_its_Br_to_Zr_ang": 2.69}}, "orbital_levels_from_the_vacuum_eV": {"about": "An empty level within 1.2 eV of the vacuum is left out.", "r²SCAN+rVV10": {"free_adsorbate": {"highest_filled": -7.74}}}, "notes_on_the_results": {"doubts": ["In r²SCAN+rVV10, the DFT code gave the warning density_in_vacuum for the slab with the adsorbate.", "In rev-vdW-DF2, the DFT code gave the warning density_in_vacuum for the slab with the adsorbate.", "In RPBE, the DFT code gave the warning density_in_vacuum for the slab with the adsorbate."]}, "runs_below": "They are those on the slab with its adsorbate, and any that ran out of memory. The references' had like inputs, and are left out with their warnings. The first steps were stopped after six on purpose, which the DFT code can call a failure.", "run_times": ["relaxations with a learned potential, and not DFT (106 atoms): 20 s on one shared H100.", "search for poses with the learned potential PET-MAD-S 1.6.0 and D3 (106 atoms): 387 s on 16 vCPUs (AMD EPYC).", "r²SCAN+rVV10 first steps from several poses in the DFT code, 4 runs (106 atoms): 358 to 1,456 s each on 8 vCPUs (AMD EPYC, Intel Xeon).", "r²SCAN+rVV10 relaxation, 7 runs (106 atoms): 133 to 1,453 s each on 8 vCPUs (AMD EPYC, Intel Xeon).", "r²SCAN+rVV10 single point, 2 runs (106 atoms): 205 to 349 s each on 16 vCPUs (AMD EPYC).", "rev-vdW-DF2 relaxation (106 atoms): 106 s on 8 vCPUs (AMD EPYC).", "rev-vdW-DF2 single point (106 atoms): 48 s on 16 vCPUs (AMD EPYC).", "vdW-DF2 relaxation (106 atoms): 184 s on 8 vCPUs (AMD EPYC).", "vdW-DF2 single point (106 atoms): 167 s on 16 vCPUs (Intel Xeon).", "RPBE relaxation (106 atoms): 146 s on 8 vCPUs (AMD EPYC).", "RPBE single point (106 atoms): 116 s on 16 vCPUs (Intel Xeon)."]}